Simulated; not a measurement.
{"formula": "Hf2ZrPt2", "space_group": "P4/mbm", "property": "plasma frequency and Fermi velocity", "method": {"name": "r²SCAN", "program": "The DFT code and BoltzTraP2 26.3.1", "known_error": "In our tests on 28 metals, its plasma frequencies missed the measured ones by 13% in the median and were mostly too high, most of all in the magnets Fe and FeSn, at 1.7 and 2.6 times the measured."}, "notes": ["BoltzTraP2 interpolated the bands from 686 irreducible k-points. The sums over the Fermi surface are at 300 K, without spin–orbit coupling. The plasma frequency is Drude's, unscreened. All electrons are taken to have one mean free path λ, which isn't calculated. Correlations that make electrons heavier are left out."], "values": {"plasma_frequency_eV": 2.7, "rms_fermi_velocity_1e5_m_per_s": 2.39, "resistivity_times_mean_free_path_1e-16_ohm_m2": 18.3, "lowest_plasma_frequency_eV": 2.31, "highest_plasma_frequency_eV": 3.35, "resistivity_times_mean_free_path_along_best_axis_1e-16_ohm_m2": 12.5, "resistivity_times_mean_free_path_along_worst_axis_1e-16_ohm_m2": 23.7}, "structure": {"cell": {"a": 7.63, "c": 3.355}, "sites": [["Hf", "4g", 0.166, 0.666, 0], ["Zr", "2b", 0, 0, 0.5], ["Pt", "4h", 0.3685, 0.8685, 0.5]], "relaxed_in": "r²SCAN", "starting_structure": "a calculated one from the Alexandria database"}, "ground_state": {"method": "r²SCAN", "program": "dft", "energy_above_hull_meV_per_atom": 62, "magnetic_order": "none"}, "notes_on_the_results": {"notes": ["The plasma frequency is 2.31 eV in the ab plane and 3.35 along c, with a root mean square of 2.70. On their own k-mesh, these sums have 0.95 states per eV and atom at the Fermi level.", "The resistivity times λ is 23.7 × 10⁻¹⁶ Ω m² in the ab plane and 12.5 along c, with a harmonic mean of 18.3."]}, "run_times": {"this_property": ["r²SCAN single point with band energies (10 atoms, 216 k-points, bands at 54 k-points): 15 s on 4 vCPUs (AMD EPYC).", "r²SCAN single point with band energies, 6 runs (10 atoms, 216 k-points): from 11 s (bands at 120 k-points) to 34 s (bands at 686 k-points) on 16 vCPUs (AMD EPYC), summing to 2.0 min.", "BoltzTraP2, band interpolation and Boltzmann transport, 4 runs (10 atoms, 10 bands): from 4 s (54 irreducible k-points) to 8 s (686 irreducible k-points) on 4 vCPUs (AMD EPYC), summing to 22 s.", "Together these used 35 vCPU-minutes."]}}